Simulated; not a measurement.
{"formula": "RbAu3Ga2", "space_group": "Pnma", "property": "Mössbauer parameters", "of": {"nucleus": "197Au"}, "method": {"name": "r²SCAN", "program": "dft", "known_error": "Those of linear gold(I) were 11 to 38% too small, and those of square-planar gold(III) up to 1.9 mm/s off, most of all where the measured one is near zero."}, "notes": ["Spin–orbit coupling is left out, which can move the gradients at and beside Au. In our tests it moved some heavy elements' by next to nothing, and Bi's in Bi₂Se₃ by over half.", "Where the asymmetry is near 1, the signs and Vzz's axis say little.", "The line was fitted to shifts from −1.47 to +2.45 mm/s, so one outside that range may be further off."], "structure": {"cell": {"a": 13.419, "b": 5.64, "c": 7.043}, "sites": [["Rb", "4c", 0.0727, 0.25, 0.0992], ["Au", "4c", 0.2853, 0.25, 0.3905], ["Au", "4c", 0.29, 0.25, 0.7991], ["Au", "4c", 0.4952, 0.25, 0.923], ["Ga", "8d", 0.1541, 0.5026, 0.6033]], "relaxed_in": "r²SCAN", "starting_structure": "a measured one from the Crystallography Open Database"}, "values": {"sites": {"Au1": {"isomer_shift_mm_per_s": null, "quadrupole_splitting_mm_per_s": 3.55, "Vzz_1e21_V_per_m2": 31.3, "asymmetry": 0.66, "Vzz_axis": "at 87° to its shortest bond (to Ga)"}, "Au2": {"isomer_shift_mm_per_s": null, "quadrupole_splitting_mm_per_s": -2.26, "Vzz_1e21_V_per_m2": -18.7, "asymmetry": 0.95, "Vzz_axis": "at 35° to its shortest bond (to Ga)"}, "Au3": {"isomer_shift_mm_per_s": null, "quadrupole_splitting_mm_per_s": 2.82, "Vzz_1e21_V_per_m2": 25.8, "asymmetry": 0.43, "Vzz_axis": "at 89° to its shortest bond (to Ga)"}}}, "ground_state": {"method": "r²SCAN", "program": "dft", "energy_above_hull_meV_per_atom": 0, "magnetic_order": "none"}, "notes_on_the_results": {"notes": ["The parameters are for atoms at rest. Velocities are for the γ ray of 77.3 keV. The splitting has the sign of eQVzz, for the ground level's tabulated quadrupole moment Q of +547 mb (Stone, IAEA, INDC(NDS)-0833, 2021). A site's number counts its element's sites in the structure's order.", "At Au1 the isomer shift comes out as +3.66 mm/s.", "At Au2 the isomer shift comes out as +2.75 mm/s.", "At Au3 the isomer shift comes out as +3.49 mm/s.", "By Löwdin's projections in the DFT code, Au1's d orbitals hold 9.68 electrons, and dxy + dx²−y² − (dxz + dyz)/2 − dz² is −0.13, with z along the axis of Vzz; Au2's d orbitals hold 9.69 electrons, and dxy + dx²−y² − (dxz + dyz)/2 − dz² is +0.10, with z along the axis of Vzz; Au3's d orbitals hold 9.68 electrons, and dxy + dx²−y² − (dxz + dyz)/2 − dz² is −0.12, with z along the axis of Vzz. These counts move charge from anions to cations, so they compare only between sites with like neighbours, and to about 0.03 electron. A positive imbalance makes Vzz more positive, but uneven p orbitals, which aren't counted, often outweigh it.", "The isomer shift is against a source in Pt, from the density at the nucleus by a straight line that is fitted to the measured shifts of 12 sites. It misses those by nearly a fifth of their range, so the shift isn't given as a value."]}, "run_times": {"this_property": ["r²SCAN single point with electric field gradients (24 atoms, 378 k-points): 3.6 min on 16 vCPUs (Intel Xeon).", "r²SCAN single point with electric field gradients on a coarser k-mesh as a check (24 atoms, 168 k-points): 1.9 min on 4 vCPUs (Intel Xeon).", "r²SCAN single point (24 atoms, 168 k-points): 49 s on 16 vCPUs (AMD EPYC).", "Together these used 78 vCPU-minutes."]}}